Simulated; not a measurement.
{"what": "The least recoil energy that knocks Ti off a surface, as in sputtering and in the ion step of plasma atomic layer etching", "surface": "bare TiN(100), then modified (N replaced by 3 Cl: 1 in the cell, or 1.4 per nm²)", "kick": "It's given to the Ti atom, along the outward normal.", "series": "Other records change the material, its ending, the modifier, its coverage, the kicked atoms or the angle.", "method": "Born–Oppenheimer molecular dynamics in plane-wave PAW DFT, with r²SCAN in VASP, a cutoff of 400 eV and no dipole correction. It has a shifted 2×2 mesh, Gaussian smearing of 0.2 eV, whose free energy it follows, and the PAW files Cl, N and Ti_pv.", "search": "The kicked atoms are given one common velocity, and the rest start still, at 0 K. Velocity Verlet moves them on VASP's forces, with no thermostat and a time step that keeps each move under about 0.1 Å. As bonds stretch, the electrons are solved again from spin-polarised starts, and a lower state is taken. A trial near the threshold then goes back to about where that state became the lower. The energy that it still gains is added to the outward motion of the kicked atoms and their ligands. A trial ends once the leading atom has turned back, or has come clear, with whatever it carries, by 2.5 Å more than the covalent radii's sum and at least 4 Å, or by 0.8 Å less once it's over the whole slab and pulled by under 0.2 eV/Å. One that does neither in 1.6 ps or 700 steps, or that nears the slab's next image, counts as not leaving. One that is clear counts as leaving if it has energy to spare. That is its kinetic energy along the normal, less the binding that remains and the numerical drift of the total energy, of which a hot molecule, or one with atoms that weren't kicked, is charged only its rise's share. The binding comes from the slab and the fragment calculated apart, each neutral and as it stands. Kicks are tried until one that takes it off and one that doesn't lie within 6%. That assumes that a stronger kick never does less, which can fail where the atom runs into others or can take them with it. Where that seemed likely, a weaker kick was tried too.", "limits": "This is one site and one direction, and counts only the first flight. What leaves is taken to be neutral, and the electrons stay in their lowest state that was found. Their total spin is free to change, which a real flight may be too quick for, and would then cost more. There are no vibrations, which would spread the threshold, and no spin–orbit coupling, which would lower it for a heavy open-shell atom. It isn't the ion energy at which sputtering begins, since an ion passes on only part of its energy, and that has to be turned outwards.", "check_against_measurements": "Three thresholds in r²SCAN were checked against electron-beam damage. A threshold's largest part is the energy to free an atom, which was checked by 24 elements' cohesive energies, without zero-point or spin–orbit terms. In r²SCAN those are a mean of 0.36 eV (6%) off, and the differences between elements 0.51 eV (25%), of which 94% have the right sign. The three thresholds meet the marks that were set beforehand, and those differences miss theirs, of 20%. Neither check has a surface of this sort, so it's unchecked.", "slab": "Ti₃₂Cl₃N₃₁, over 71 Å². The slab was cut from the bulk crystal, with 4 atomic layers. The lowest 2 are held at the bulk's places. The modified layer is the lowest, in r²SCAN+rVV10 in our DFT code, of those that learned potentials proposed after 5,100 trial structures. A plasma leaves a layer that is less ordered, and often thicker. Its lattice is r²SCAN+rVV10's, from our DFT code. Its free atoms were relaxed in r²SCAN in VASP, to a largest force of 0.03 eV/Å.", "threshold_in_r²SCAN": {"eV": 8.93, "between_eV": [8.694, 9.172], "found": "as the middle of those two kicks, to within 2.7%", "the_Ti_leaves_just_above_it_as": "TiCl₂"}, "the_kicked_atoms": {"about": "In r²SCAN, before the kick. Bonds are judged by distance, up to 1.25 times the covalent radii's sum, but none is counted between a compound's cations, and only one for an H on a non-metal. Bader's charges scatter by about 0.1 e between like atoms.", "kicked_mass_Da": 47.9, "depth_of_the_Ti_under_the_highest_atom_Å": 2.53, "bonds_to_the_rest_Å": {"Ti–N": [2.01, 2.06, 2.1, 2.1], "Ti–Cl": [2.72]}, "in_the_way": "Going straight, a kicked Ti would pass 2.22 Å from Cl 65. They're 2.72 Å apart at rest, and their covalent radii sum to 2.62. So it probably has to squeeze past, and the threshold may not be a measure of its bonds alone.", "Bader_charges_e": {"the_kicked_Ti": 1.68, "mean_of_the_atoms_that_hold_it": {"Cl": -0.76, "N": -1.7}}}, "frozen_removal_energy": {"about": "The energy to take the kicked atoms far away with every atom frozen, theirs and the slab's, as single points on the r²SCAN structure. The slab and the free atoms are each neutral, and each the lowest that a few starting spins led to. The other methods start from r²SCAN's electronic states, and only rVV10 has long-range dispersion. Nothing relaxes, so it's more than a desorption energy.", "eV": {"r²SCAN": 8.63, "r²SCAN+rVV10": 8.96, "PBEsol": 10.12, "RPBE": 8.2}, "the_methods": "agree that it costs energy", "spread_eV": 1.92, "spread_%_of_r²SCAN's": 22.2, "moments_in_r²SCAN_μB": {"free Ti": 4, "the slab that is left": 0.02}, "note": "That is r²SCAN's lowest state of the free atom, but the real one's has 2 unpaired electrons, by ASE's table."}, "trials_in_r²SCAN": [{"kick_eV": 7.811, "outcome": "the Ti turned back", "after_fs": 255, "steps_calculated": 110, "highest_rise_Å": 4.86, "drift_of_the_total_energy_%_of_the_kick": -1.0}, {"kick_eV": 8.694, "outcome": "the Ti turned back", "after_fs": 353, "steps_calculated": 143, "highest_rise_Å": 5.28, "gained_by_changes_of_spin_state_eV": 0.02, "drift_of_the_total_energy_%_of_the_kick": -1.1}, {"kick_eV": 9.172, "outcome": "TiCl₂ leaves", "after_fs": 223, "steps_calculated": 99, "highest_rise_Å": 5.42, "kinetic_energy_along_the_normal_eV": 0.17, "binding_that_remains_eV": 0.1, "spare_eV": 0.19, "gained_by_changes_of_spin_state_eV": 0.01, "drift_of_the_total_energy_%_of_the_kick": -2.4}, {"kick_eV": 9.676, "outcome": "TiCl₂ leaves", "after_fs": 206, "steps_calculated": 94, "highest_rise_Å": 5.53, "kinetic_energy_along_the_normal_eV": 0.32, "binding_that_remains_eV": -0.2, "spare_eV": 0.51, "gained_by_changes_of_spin_state_eV": 0.05, "drift_of_the_total_energy_%_of_the_kick": 0.1}, {"kick_eV": 10.77, "outcome": "TiCl₂ leaves", "after_fs": 185, "steps_calculated": 88, "highest_rise_Å": 5.69, "kinetic_energy_along_the_normal_eV": 0.67, "binding_that_remains_eV": -0.07, "spare_eV": 0.9, "gained_by_changes_of_spin_state_eV": 0.01, "drift_of_the_total_energy_%_of_the_kick": -2.1}, {"kick_eV": 11.74, "outcome": "TiCl₂ leaves", "after_fs": 190, "steps_calculated": 93, "highest_rise_Å": 5.92, "kinetic_energy_along_the_normal_eV": 0.8, "binding_that_remains_eV": 0.13, "spare_eV": 0.68, "gained_by_changes_of_spin_state_eV": 0.01, "drift_of_the_total_energy_%_of_the_kick": -0.1}, {"kick_eV": 12.39, "outcome": "TiCl₂ leaves", "after_fs": 200, "steps_calculated": 101, "highest_rise_Å": 6.15, "kinetic_energy_along_the_normal_eV": 0.65, "spare_eV": 0.52, "drift_of_the_total_energy_%_of_the_kick": -1.2}], "the_slowest_flight_that_left": {"about": "In r²SCAN, after the kick of 9.172 eV. The rise, the kinetic energy and the pull are along the normal, for the centre of mass of the kicked atoms with any ligands that hung on them, less any that have broken away. Their moment is that within the PAW spheres, which hold only part of it.", "columns": ["fs", "rise_Å", "kinetic_energy_eV", "the_cell's_potential_energy_eV", "pull_back_eV_per_Å", "moment_μB"], "rows": [[8.87, 0.53, 8.09, 1.06, 2.61, 0.7], [18.64, 1.06, 6.91, 2.08, 2.16, 1.28], [27.37, 1.51, 5.92, 2.68, 2.27, 1.54], [38.6, 2.03, 4.74, 3.32, 2.24, 1.73], [50.86, 2.53, 3.61, 3.9, 2.06, 1.8], [64.23, 3.01, 2.95, 4.41, 0.93, 1.79], [80.89, 3.57, 2.8, 5.2, -0.31, 1.74], [95.53, 4.06, 2.75, 5.28, 0.78, 1.81], [110.96, 4.55, 1.99, 5.78, 2.15, 1.96], [130.58, 5.02, 0.95, 6.71, 2.24, 2.03]], "hardest_pull_eV_per_Å": 2.95, "at_a_rise_of_Å": 0.44, "as_TiCl₂_comes_clear": {"angle_from_the_normal_deg": 49, "kinetic_energy_of_its_sideways_motion_eV": 0.22, "kinetic_energy_of_its_rotation_and_vibration_eV": 1.44, "kinetic_energy_of_the_slab_eV": 0.74, "largest_move_of_an_atom_of_the_slab_Å": 0.29}}, "least_energy_of_a_particle_that_could_give_the_kick": {"about": "By the kinematics of one elastic head-on collision, from the r²SCAN threshold. They hold only for one direct hit from behind the atom, as by an electron that has crossed a thin foil, and aren't thresholds for a plasma's ions.", "an_ion_eV": {"He": 31.4, "Ne": 10.7, "Ar": 9.01, "Kr": 9.65, "Xe": 11.4}, "an_electron_keV": 167.0}, "tests_of_the_method": {"The frozen removal energy in r²SCAN on a shifted 4×4 mesh": {"eV": 8.71, "difference_eV": 0.07, "difference_%": 0.9}}, "structure": {"about": "In Å, with atoms counted from 0.", "cell": [[8.449, 0.0, 0.0], [0.0, 8.449, 0.0], [0.0, 0.0, 22.8]], "symbols": ["Ti", "Ti", "Ti", "Ti", "Ti", "Ti", "Ti", "Ti", "N", "N", "N", "N", "N", "N", "N", "N", "Ti", "Ti", "Ti", "Ti", "Ti", "Ti", "Ti", "Ti", "N", "N", "N", "N", "N", "N", "N", "N", "Ti", "Ti", "Ti", "Ti", "Ti", "Ti", "Ti", "Ti", "N", "N", "N", "N", "N", "N", "N", "N", "Ti", "Ti", "Ti", "Ti", "Ti", "Ti", "Ti", "Ti", "N", "N", "N", "N", "N", "N", "N", "Cl", "Cl", "Cl"], "positions": [[2.112, 4.224, 2.0], [4.224, 6.336, 2.0], [2.112, 0.0, 2.0], [4.224, 2.112, 2.0], [6.336, 4.224, 2.0], [0.0, 6.336, 2.0], [6.336, 0.0, 2.0], [0.0, 2.112, 2.0], [4.224, 4.224, 2.0], [6.336, 6.336, 2.0], [4.224, 0.0, 2.0], [6.336, 2.112, 2.0], [0.0, 4.224, 2.0], [2.112, 6.336, 2.0], [0.0, 0.0, 2.0], [2.112, 2.112, 2.0], [4.224, 4.224, 4.112], [6.336, 6.336, 4.112], [4.224, 0.0, 4.112], [6.336, 2.112, 4.112], [0.0, 4.224, 4.112], [2.112, 6.336, 4.112], [0.0, 0.0, 4.112], [2.112, 2.112, 4.112], [6.336, 4.224, 4.112], [0.0, 6.336, 4.112], [6.336, 0.0, 4.112], [0.0, 2.112, 4.112], [2.112, 4.224, 4.112], [4.224, 6.336, 4.112], [2.112, 0.0, 4.112], [4.224, 2.112, 4.112], [6.336, 4.224, 6.169], [0.005, 6.31, 6.3], [6.336, 0.0, 6.268], [0.005, 2.139, 6.3], [2.112, 4.224, 6.236], [4.219, 6.31, 6.301], [2.112, 0.0, 6.242], [4.219, 2.139, 6.301], [-0.003, 4.224, 6.259], [2.112, 6.346, 6.285], [0.007, 0.0, 6.257], [2.112, 2.103, 6.285], [4.227, 4.224, 6.259], [6.336, 6.336, 6.268], [4.217, 0.0, 6.257], [6.336, 2.112, 6.268], [0.106, 4.224, 8.314], [2.111, 6.368, 8.544], [0.019, 0.0, 8.288], [2.111, 2.081, 8.544], [4.117, 4.224, 8.315], [6.336, 6.438, 8.313], [4.204, 0.0, 8.288], [6.336, 2.01, 8.313], [2.112, 4.224, 8.335], [4.248, 6.323, 8.409], [2.111, 0.0, 8.336], [4.248, 2.125, 8.409], [-0.026, 6.323, 8.406], [6.336, 0.0, 8.418], [-0.026, 2.125, 8.407], [2.099, 6.358, 10.843], [2.101, 2.09, 10.843], [6.337, 4.224, 9.893]], "held_atoms": [0, 1, 2, 3, 4, 5, 6, 7, 8, 9, 10, 11, 12, 13, 14, 15, 16, 17, 18, 19, 20, 21, 22, 23, 24, 25, 26, 27, 28, 29, 30, 31], "kicked_atoms": [48], "direction_of_the_kick": [0, 0, 1], "moves_of_over_0.2_Å_by_the_end_of_the_trial_at_9.172_eV": {"Ti 36": [-0.12, 0.0, 0.17], "Ti 48": [2.81, 0.0, 5.06], "Ti 49": [-0.11, -0.06, -0.27], "Ti 51": [-0.11, 0.06, -0.27], "N 58": [-0.03, 0.0, 0.23], "Cl 63": [-0.32, -0.5, 1.76], "Cl 64": [-0.32, 0.5, 1.74]}}, "run_times": ["r²SCAN relaxation in VASP (66 atoms): 1,089 s on 32 vCPUs (AMD EPYC).", "single point in VASP (r²SCAN), 9 runs (63 to 66 atoms): 169 to 714 s each on 32 vCPUs (AMD EPYC, Intel Xeon).", "single points of a free atom or molecule in VASP, in several spin states (r²SCAN), 6 runs (1 to 3 atoms): 279 to 1,972 s each on 16 vCPUs (AMD EPYC, Intel Xeon).", "a leg of a r²SCAN trajectory in VASP, 31 runs (66 atoms): 3,426 to 10,437 s each on 32 vCPUs (AMD EPYC, Intel Xeon).", "single points in VASP (r²SCAN, r²SCAN+rVV10, PBEsol, RPBE), 2 runs (65 to 66 atoms): 218 to 311 s each on 32 vCPUs (AMD EPYC).", "single points of a free atom or molecule in VASP, in several spin states (r²SCAN, r²SCAN+rVV10, PBEsol, RPBE) (1 atoms): 1,097 s on 16 vCPUs (AMD EPYC).", "r²SCAN single point in VASP, with Bader's charges by critic2 (66 atoms): 167 s on 32 vCPUs (Intel Xeon)."]}